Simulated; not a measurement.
{"formula": "Mo3Cr3Si2", "space_group": "R32", "property": "electric field gradients and quadrupole couplings", "method": {"name": "r²SCAN", "program": "dft", "known_error": "In our tests on 74 crystals, none a known magnet or with a U, 83 quadrupole couplings lay typically 10% from the measured ones, but small ones can be far off, and in four salts with nearly degenerate d orbitals Fe's Mössbauer splittings were mostly 1.6 to 3 times too large."}, "notes": ["The gradients are for atoms at rest. Vzz is the tensor's principal value of largest size. A coupling is the size of eQVzz/h, for the isotope's tabulated quadrupole moment Q (Stone, IAEA, INDC(NDS)-0833, 2021).", "The remaining notes are on the crystal's structure and ground state.", "r²SCAN puts the magnetic metals Cr, Fe and Co too low in energy beside many of their compounds, so one that has been made can seem unstable, most of all where that element is among its competing phases.", "r²SCAN can give a metal moments that are too large, or that the real one lacks, and can choose the wrong order."], "caution": "Some of these results are doubtful; see the notes after them.", "values": {"sites": {"Mo": {"Vzz_1e21_V_per_m2": 7.18, "asymmetry": 0.04, "isotope": "95Mo", "quadrupole_coupling_size_MHz": 3.82, "highest_NQR_line_MHz": 1.15}, "Cr": {"Vzz_1e21_V_per_m2": 0.33, "asymmetry": 0.07, "isotope": "53Cr", "quadrupole_coupling_size_MHz": 1.19, "highest_NQR_line_MHz": 0.598}, "Si": {"Vzz_1e21_V_per_m2": 0.07, "asymmetry": 0.4}}}, "structure": {"cell": {"a": 6.666, "c": 8.147}, "sites": [["Mo", "9d", 0.2495, 0, 0], ["Cr", "9e", 0.7489, 0, 0.5], ["Si", "6c", 0, 0, 0.2583]], "relaxed_in": "r²SCAN", "starting_structure": "a calculated one from the Materials Project"}, "ground_state": {"method": "r²SCAN", "program": "dft", "energy_above_hull_meV_per_atom": 74, "magnetic_order": "ferrimagnetic"}, "notes_on_the_results": {"notes": ["At Cr, a coarser mesh of k-points changes the gradient by 6%.", "Among the atoms of Cr, Vzz lies along 3 different directions.", "By Löwdin's projections, Cr's d orbitals hold 5.25 electrons, and dxy + dx²−y² − (dxz + dyz)/2 − dz² is +0.02, with z along the axis of Vzz. These counts move charge from anions to cations, so they compare only between sites with like neighbours, and to about 0.03 electron. A positive imbalance makes Vzz more positive, but uneven p orbitals, which aren't counted, often outweigh it.", "At Mo and Si, a coarser mesh of k-points may change the gradient by up to a quarter, or by 0.04 × 10²¹ V/m² where it is small.", "The gradients are those of the magnetic state, whose order, uneven filling of the orbitals or slight distortion can give a site a gradient or an asymmetry that the structure's symmetry forbids. Where it makes a site's atoms differ, the largest is given. Vzz runs from −0.31 to +0.33 at Cr and from +6.60 to +7.18 at Mo. An NQR line leaves out the hyperfine field of that order, which would split it."]}, "run_times": {"this_property": ["r²SCAN single point with electric field gradients, 2 runs (8 atoms, spin-polarised): 4.3 min (1,764 k-points) and 10 min (3,718 k-points) on 16 vCPUs (AMD EPYC).", "r²SCAN single point (8 atoms, 864 k-points, spin-polarised): 1.9 min on 16 vCPUs (AMD EPYC).", "Together these used 4.4 vCPU-hours."]}}